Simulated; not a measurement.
{"material": "amorphous Ga₅₁Ge₂₉W₂₀ oxide", "nominal_atomic_percent": {"Ga": 17.32, "Ge": 9.85, "O": 66.04, "W": 6.79}, "how_its_cells_were_made": "The learned potential PET-MAD-S 1.6 cooled 6 melts of about 102 atoms (starting temperature 3200 to 3600 K) at 71 to 79 K/ps, with its pressure corrected to DFT's, to 45% of their starting temperature, and then to 300 K in a few ps. VASP, in r²SCAN+rVV10 without spin, then relaxed each glass's atoms and volume at 0 K. Springs kept the hot anions from pairing. So fast a quench leaves more disorder than a real glass has, and the composition may really crystallise or unmix.", "cell": "Number 1 of 6. One cell's values scatter about the glass's.", "atoms_in_the_cell": {"Ga": 18, "Ge": 10, "O": 68, "W": 7}, "structure": {"method": "A learned potential's quench, last relaxed in r²SCAN+rVV10 by our DFT code.", "cubic_cell_side_angstrom": 11.846, "positions_angstrom": {"Ga": [[8.26, 2.88, 1.41], [7.07, 5.56, 0.15], [2.48, 7.86, 9.29], [1.96, 0.1, 1.54], [7.21, 4.53, 8.85], [3.99, 9.8, 7.7], [5.1, 6.67, 8.06], [10.72, 10.15, 10.79], [11.39, 3.18, 1.62], [9.8, 4.76, 7.71], [6.11, 1.02, 2.65], [4.68, 4.85, 10.87], [11.43, 7.98, 4.9], [6.24, 3.92, 3.09], [2.5, 7.42, 6.11], [5.15, 10.29, 1.68], [3.23, 2.63, 2.19], [5.44, 7.91, 10.95]], "Ge": [[0.75, 3.03, 7.28], [11.54, 8.11, 1.67], [0.98, 2.07, 4.28], [8.56, 6.35, 5.07], [9.28, 5.78, 2.03], [0.2, 0.79, 9.35], [6.81, 8.63, 6.26], [9.93, 1.19, 11.49], [2.73, 5.15, 8.3], [5.6, 11.42, 5.46]], "O": [[6.07, 3.57, 7.75], [2.16, 3.54, 8.22], [6.45, 1.05, 6.05], [6.29, 11.61, 1.39], [11.03, 8.97, 0.31], [4.37, 7.69, 9.47], [5.38, 6.36, 0.1], [4.86, 9.4, 11.79], [2.89, 5.59, 11.42], [0.04, 3.15, 3.33], [7.21, 7.91, 10.39], [4.99, 2.58, 2.63], [4.1, 3.21, 11.44], [11.02, 1.57, 0.97], [9.73, 4.08, 1.68], [3.81, 7.67, 4.77], [3.55, 10.37, 9.4], [1.72, 1.44, 10.06], [4.16, 0.17, 11.2], [5.41, 5.69, 3.24], [1.64, 11.14, 11.62], [11.51, 4.35, 7.45], [4.35, 11.15, 6.61], [8.84, 5.1, 6.2], [8.55, 6.46, 0.61], [5.47, 8.66, 2.6], [2.78, 4.44, 2.26], [0.34, 1.38, 7.7], [6.81, 10.14, 5.43], [4.09, 2.68, 5.93], [6.88, 6.32, 8.28], [8.29, 5.63, 3.47], [0.94, 6.96, 5.45], [7.5, 2.2, 2.93], [1.63, 6.31, 8.96], [6.44, 3.82, 4.92], [10.64, 6.77, 2.41], [0.25, 0.55, 4.82], [11.82, 10.92, 9.52], [0.11, 8.82, 3.22], [4.31, 5.1, 9.09], [3.32, 10.58, 1.42], [6.99, 4.26, 1.44], [3.22, 6.96, 2.1], [2.29, 10.35, 4.54], [2.35, 1.48, 3.36], [9.51, 6.44, 8.77], [9.68, 7.65, 5.1], [0.57, 11.18, 2.4], [9.58, 11.35, 11.45], [10.76, 1.73, 10.03], [5.19, 11.74, 3.82], [0.61, 4.42, 0.7], [8.06, 8.73, 7.52], [6.98, 7.21, 5.29], [6.55, 4.55, 10.56], [3.56, 6.08, 6.96], [5.31, 8.45, 7.19], [11.53, 9.77, 5.43], [1.38, 3.02, 5.67], [8.46, 2.1, 11.69], [2.55, 8.65, 7.55], [2.24, 8.68, 10.89], [8.79, 3.76, 8.77], [4.28, 1.82, 9.07], [2.51, 1.68, 0.81], [9.65, 8.97, 9.71], [1.01, 7.09, 1.07]], "W": [[3.46, 1.7, 10.57], [3.13, 10.26, 11.21], [4.55, 7.23, 3.2], [5.77, 2.76, 6.2], [0.65, 10.7, 4.19], [8.47, 7.84, 9.06], [1.97, 5.54, 1.06]]}}, "density": {"method": "The volume that VASP's r²SCAN+rVV10 gave after the learned potential's quench.", "known_error": "It was 4% from the measured density (root mean square) in 45 oxide glasses and dense films.", "caution": "Some of these results are doubtful; see the notes after them.", "g_per_cm3": 4.35, "notes_on_the_results": {"caution": ["In this cell, 7.1% of the volume lies over 2.2 Å from any atom, where another cell of this glass has 1%. Such holes can put the density, the conductivity and the dielectric constants far under a dense film's."]}}, "thermal_conductivity": {"method": "Calculated by the harmonic theory of Allen and Feldman, in r²SCAN+rVV10 without spin, by our plane-wave PAW DFT code. That relaxed the cell's atoms again at its volume, to 0.003 eV/Å, and found its force constants by perturbation theory, at 500 eV and Γ. They were interpolated to 4×4×4 wavevectors, with the long-ranged forces of the Born charges. A mode's diffusivity sums its couplings to the others by the heat flux, and we gave that sum's delta function a Gaussian's standard deviation of 1 meV, which is four spacings of the lower half of the modes. The modes have Bose–Einstein statistics, and the structure is frozen at every temperature. Anharmonicity, the long free paths of sound waves, any electrons' heat and a film's interfaces are left out.", "known_error": "It usually reads low, and it failed its check on films. For about 55 bulk oxide glasses at room temperature, it gave a median 0.8 of the measured value, and 0.65 to 1.1 for eight in ten. About a quarter of those were measured as diffusivities, which we multiplied by our own heat capacities. For 19 oxide and nitride films the median was 0.8 too, but that range was 0.5 to 1.6, and it predicted the changes between one laboratory's films no better than assuming none. In–Zn and In–Ga–Zn oxides read 0.45 to 0.75, and no oxide of Hf or Zr could be checked. Other temperatures are nearly unchecked, and the cold values can be much lower still, as Si₃N₄'s was at 100 K.", "at_300_k_w_per_m_k": 0.482, "along_x_y_and_z_at_300_k_w_per_m_k": [0.411, 0.551, 0.485], "by_temperature_w_per_m_k": {"100 K": 0.307, "150 K": 0.381, "200 K": 0.427, "250 K": 0.459, "300 K": 0.482, "400 K": 0.515, "500 K": 0.534, "600 K": 0.547}}, "dielectric_response": {"method": "Perturbation theory in r²SCAN+rVV10 by our DFT code, on a shifted 2×2×2 mesh, with the ions' part from the harmonic modes at Γ. One soft mode can dominate that part in a cell.", "known_error": "These weren't themselves checked against measurements. In 356 oxide cells both constants were a median 2% above those of a method in VASP, whose static constant erred by about 25% against measured oxides. That one was 1.6 to 1.8 times too high for five of nine films with much La or Zr, and only 0.4 to 0.6 of the four highest measured constants, those of Nb₂O₅, SrTa₂O₆, LaLuO₃ and a bismuth borate.", "electronic_dielectric_constant": 2.88, "static_dielectric_constant": 7.41, "mean_born_charges_e": {"Ga": 2.9, "Ge": 3.4, "O": -1.74, "W": 4.55}}, "run_times": ["r²SCAN+rVV10 relaxation, perturbation theory with a field and Allen–Feldman sums in our DFT code (103 atoms): 779 s on 16 vCPUs (AMD EPYC)."]}